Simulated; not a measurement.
{"formula": "Rb2TlUCl8", "space_group": "P2/m", "property": "Bader charges", "method": {"name": "r²SCAN+U (U = 1 eV on uranium), with Bader's analysis of the density", "program": "our DFT code", "known_error": "In our tests on over 100 crystals, our DFT code's and VASP's mean charges of an element differed by 0.01 e in the median, and by about 0.3 e at most, in perchlorates, where our DFT code's match a calculation with all the electrons."}, "notes": ["Sites are numbered by element in the order of the structure's list, and are given only where an element's atoms differ by 0.05 e or more.", "A Bader charge is not an oxidation state: in a salt it's usually smaller, and in an alloy it also counts how the atoms share the space.", "Our own script averages the atoms' charges, and gives any maximum of the density on a bond between two like atoms of a non-metal or metalloid to those atoms.", "The values leave out spin–orbit coupling.", "The remaining notes are on the crystal's structure and ground state.", "The ground state's moments on uranium are the spins alone, without the orbital moments that spin–orbit coupling brings. The real moments on uranium, and their order, may be quite different, or they may vanish.", "In our tests on UO₂, CeO₂ and CeF₃, the gap in r²SCAN+U was about 1 to 3 eV too narrow (against the measured gaps in Chen and Kaltsoyannis, J. Phys. Chem. C 126, 11426, 2022; Lukens et al., Chemical Science, 2023; and Itoh et al., Journal of Luminescence, 2009).", "With spin–orbit coupling a gap in r²SCAN+U is usually too narrow, so it needn't be nearer the real one than the gap without.", "r²SCAN+U can choose the wrong magnetic order, or give one to a crystal that really has none."], "caution": "The crystal's structure or ground state is in some doubt; see the notes after the results.", "structure": {"cell": {"a": 6.078, "b": 9.667, "c": 7.835, "beta": 90.01}, "sites": [["Rb", "2i", 0, 0.2381, 0], ["Tl", "1g", 0.5, 0, 0.5], ["U", "1h", 0.5, 0.5, 0.5], ["Cl", "2m", 0.1444, 0, 0.2391], ["Cl", "2n", 0.275, 0.5, 0.2232], ["Cl", "4o", 0.2591, 0.312, 0.6235]], "relaxed_in": "r²SCAN+U (U = 1 eV on uranium)", "starting_structure": "a calculated one from the Alexandria database"}, "values": {"mean_charges_e": {"Rb": 0.88, "Tl": 0.79, "U": 2.54, "Cl": -0.64}, "charges_of_unlike_sites_e": {"Cl1": -0.81, "Cl2": -0.61, "Cl3": -0.56}, "mean_basin_volumes_Å3": {"Rb": 29.2, "Tl": 35.8, "U": 17.4, "Cl": 36.3}}, "ground_state": {"method": "r²SCAN+U", "program": "our DFT code", "energy_above_hull_meV_per_atom": 102, "magnetic_order": "ferromagnetic", "kind_of_order_is_decided_in_this_method": false}, "notes_on_the_results": {"notes": ["The basins leave out 13% of the cell, where the density is under 0.001 electrons per bohr³.", "The remaining notes are on the crystal's structure and ground state.", "The crystal's relaxation moved far from the starting structure.", "The magnetic order is undecided, since the lowest states are too close to rank with confidence."]}, "run_times": {"this_property": ["Our DFT code, r²SCAN+U single point with Bader charges (12 atoms, 90 k-points, spin-polarised): 39 s on 16 vCPUs (Intel Xeon)."]}}